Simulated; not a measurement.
{"material": "amorphous LaAlO₃", "defect": "Ti in place of Al", "method": "These results are calculated by density functional theory, in the hybrid HSE06 unless a key names another functional. The film is modelled by 6 periodic cells, with no surface, which were chosen from 8 for a low energy and a wide gap. First the learned potential PET-MAD-S 1.6 quenched them from the melt at about 60 K/ps, with springs to keep hot anions from pairing. r²SCAN then aged each by keeping whichever of over 100 local disturbances lowered it, and r²SCAN+rVV10 relaxed it to zero stress. Plain r²SCAN then relaxed its atoms once more. Each site is a random Al atom of a cell. The film only relaxes about the defect, and isn't melted or annealed with it, so an impurity that was there during growth may be bonded otherwise. Our plane-wave PAW DFT code relaxed each charge at fixed volume and spin, first in r²SCAN (500 eV) from distorted starts and from the neighbouring charges' structures, and then in HSE06 (450 eV) from the best of those, at the k-point (¼, ¼, ¼), with Γ too for the band edges. Spin–orbit coupling and zero-point motion are left out. Charged cells have Kumagai and Oba's correction, and vertical levels that of Gake et al., both in our own code, with the film's dielectric constants from perturbation theory in r²SCAN, at Γ in one to three of its cells.", "known_error": "In our tests, mostly on vacancies, H and main-group guests in oxides and nitrides, a site's thermodynamic level in HSE06 moved by 0.05 eV in VASP at the same structures (root mean square), by 0.2 in a cell four times as large, and by 0.2 with 60% more starts, which moved a mean of six sites by 0.1. Most hardly moved, and a few by 1 eV or more. Those starts moved HSE06's vertical levels by 0.4 eV, and formation energies in both HSE06 and r²SCAN by 0.2, apart from two sites in Si₃N₄. Where we compared them, HSE06's gaps of such cells lay from about 1.5 eV under measured ones (SiO₂ and AlN) to about 1 over (Nb₂O₅), so whether a level near an edge is in a real film's gap isn't settled.", "check_against_measurements": "In HSE06, eleven vertical levels in amorphous oxides were 0.9 eV from measured absorption, photoemission and detrapping energies (root mean square), which misses our bar of 0.6, though an absorption also has the attraction that these leave out. The error in a change was 1.2 eV, against 2.1 for predicting none. HSE06's thermodynamic levels in two silicate glasses failed against redox potentials in melts: under 80% of pairs were in order, and changes were worse than predicting none. A melt compensates each charge and these cells don't, and the errors follow the defect's charge, by about 1 eV for each unit.", "definitions": "A level is the Fermi level at which two relaxed charges are equal in energy, whatever barrier lies between them. A vertical level keeps the atoms of its first charge, and has no attraction between electron and hole. Each method's edges are its own highest filled and lowest empty levels of the same cell with nothing added. They can be tail states, and they and the film's own traps can lie on the miscoordinated atoms that a fast quench leaves. U is the level at which a charge gains an electron less that at which it loses one. It is given only at sites where every carrier is on or beside the defect, and the spin on the Ti changes in both steps with no bond between anions made or broken, so its mean needn't be the difference of the mean levels. A carrier counts as spread if under about half of it lies in a sphere of 15 atoms' volume. So small a cell can't hold a shallow, hydrogen-like state. A state with no unpaired electron is spin-restricted. Each method has its own state of each charge, which is the lowest that it found, except that one with a spread carrier has to be 0.7 eV lower to count, and one with a carrier trapped elsewhere 0.5 eV. Charges that weren't tried can be lower, as the film itself can trap further carriers. A bond is any contact within 0.45 Å of the covalent radii's sum that no third atom bridges at over 80°. Formation energies have the Fermi level at the method's own valence edge, and exchange atoms with ω-Ti and fcc Al. They leave out what the glass itself gained, where undoing the defect shows a gain. If the Ti held all the change, its formal valence would be the charge plus 3. An atom's spin or share is that in its Voronoi cell.", "charges_tried": ["+1", "0", "−1"], "site": "4 of 6", "place_angstrom": [3.44, 1.39, 0.8], "bonds_of_the_Al_that_was_there_in_r2scan": "O at 1.71, O at 1.74, O at 1.79, O at 1.80 Å", "the_host_cells_atoms_by_number_of_bonds_in_r2scan": {"Al": {"4": 18, "5": 3}, "La": {"5": 1, "6": 6, "7": 10, "8": 4}, "O": {"3": 24, "4": 37, "5": 2}}, "structure_before_relaxing_made_from_the_r2scan_host": {"lattice_angstrom": [[11.902, 0.351, 0.035], [0.346, 11.219, -0.423], [0.026, -0.409, 11.36]], "positions_angstrom": {"Al1": [9.3, 8.89, 8.03], "Al2": [11.75, 7.16, 7.25], "Al3": [11.86, 4.49, 6.2], "Al4": [4.35, 1.67, 6.8], "Al5": [8.43, 8.56, 0.82], "Al6": [2.98, 4.96, 9.39], "Al7": [7.0, 9.37, 9.69], "Al8": [3.85, 4.18, 2.3], "Al9": [6.9, 2.57, 5.66], "Al10": [3.5, 7.81, 3.26], "Al11": [11.81, 8.93, 9.89], "Al12": [4.44, 10.61, 8.64], "Al13": [4.52, 2.49, 10.44], "Al14": [7.47, 3.2, 0.11], "Al15": [6.92, 3.77, 2.6], "Al16": [9.24, 3.97, 4.76], "Al17": [11.14, 1.96, 3.05], "Al18": [2.06, 10.48, 10.51], "Al19": [4.9, 1.44, 3.65], "Al20": [9.99, 2.93, 9.36], "La21": [5.13, 9.78, 1.43], "La22": [1.77, 1.89, 4.65], "La23": [2.36, 7.33, 0.39], "La24": [8.06, 5.72, 7.54], "La25": [3.8, 4.68, 5.91], "La26": [9.76, 8.42, 4.97], "La27": [6.03, 10.13, 5.41], "La28": [9.62, 0.05, 11.1], "La29": [11.67, 9.86, 2.2], "La30": [1.97, 9.15, 6.77], "La31": [8.18, 0.57, 3.15], "La32": [9.5, 5.98, 2.02], "La33": [11.05, 5.88, 10.09], "La34": [6.25, 5.96, 11.46], "La35": [5.01, 7.25, 8.21], "La36": [10.38, 0.74, 6.16], "La37": [7.34, 1.38, 8.5], "La38": [1.22, 1.65, 8.37], "La39": [0.93, 6.02, 3.69], "La40": [6.2, 6.78, 4.0], "La41": [1.05, 3.59, 0.58], "O42": [6.67, 6.02, 9.24], "O43": [5.27, 9.36, 9.53], "O44": [6.36, 11.12, 3.05], "O45": [8.87, 2.27, 10.58], "O46": [7.46, 8.31, 5.11], "O47": [4.96, 0.54, 7.99], "O48": [7.23, 2.28, 1.58], "O49": [0.37, 2.91, 2.79], "O50": [3.19, 5.73, 7.82], "O51": [6.2, 2.88, 10.28], "O52": [7.64, 4.69, 0.99], "O53": [12.26, 10.57, 10.26], "O54": [4.11, 6.01, 10.33], "O55": [9.74, 10.0, 6.77], "O56": [2.66, 10.66, 8.82], "O57": [8.08, 4.72, 3.63], "O58": [3.86, 3.14, 0.79], "O59": [9.28, 10.05, 1.13], "O60": [11.23, 5.34, 0.81], "O61": [9.39, 4.5, 8.97], "O62": [1.52, 5.15, 10.35], "O63": [2.8, 2.41, 6.84], "O64": [12.05, 8.43, -0.02], "O65": [2.43, 5.17, 1.93], "O66": [9.97, 7.36, 7.38], "O67": [11.64, 3.03, 9.91], "O68": [3.3, 3.22, 9.47], "O69": [9.7, 1.56, 8.29], "O70": [3.51, 6.43, 4.32], "O71": [8.2, 3.64, 6.13], "O72": [6.38, 2.58, 3.97], "O73": [10.9, 7.7, 3.02], "O74": [7.8, 10.93, 9.62], "O75": [3.91, 0.74, 2.31], "O76": [11.94, 5.48, 7.62], "O77": [9.17, 7.18, 0.04], "O78": [2.93, 9.75, 0.13], "O79": [1.45, 4.36, 5.23], "O80": [5.48, 4.82, 2.44], "O81": [4.25, 0.88, 5.23], "O82": [11.83, 2.78, 6.47], "O83": [4.68, 8.94, 3.89], "O84": [0.63, 7.84, 8.44], "O85": [10.08, 10.42, 3.91], "O86": [5.85, 6.05, 6.28], "O87": [10.1, 9.11, 9.56], "O88": [4.31, 0.71, 10.6], "O89": [1.86, 8.15, 2.77], "O90": [4.45, 7.54, 1.73], "O91": [7.6, 8.51, 8.27], "O92": [3.75, 3.02, 3.64], "O93": [6.97, 8.97, -0.08], "O94": [0.71, -0.14, 6.87], "O95": [4.27, 9.36, 7.08], "O96": [5.56, 2.94, 6.74], "O97": [7.63, 7.64, 2.16], "O98": [1.78, 1.26, 0.33], "O99": [10.35, 1.06, 1.81], "O100": [12.06, 0.73, 3.94], "O101": [12.3, 7.82, 5.73], "O102": [7.41, 0.93, 6.06], "O103": [10.54, 5.09, 5.1], "O104": [9.74, 2.4, 4.11], "Ti105": [3.44, 1.39, 0.8]}}, "gap_in_hse06_ev": 5.37, "gap_in_r2scan_ev": 4.31, "levels": [{"charges": "+1/0", "above_valence_edge_in_hse06_ev": 3.62, "below_conduction_edge_in_hse06_ev": 1.75, "above_valence_edge_in_r2scan_ev": 3.09}, {"charges": "0/−1", "above_valence_edge_in_hse06_ev": 4.8, "below_conduction_edge_in_hse06_ev": 0.57, "above_valence_edge_in_r2scan_ev": 3.98}], "vertical_levels": [{"from_charge": "+1", "to_charge": "0", "above_valence_edge_in_hse06_ev": 5.38, "below_conduction_edge_in_hse06_ev": 0.0, "notes_on_hse06": ["Here it lies within the conduction band."]}, {"from_charge": "0", "to_charge": "+1", "above_valence_edge_in_hse06_ev": 1.85, "below_conduction_edge_in_hse06_ev": 3.52}, {"from_charge": "−1", "to_charge": "0", "above_valence_edge_in_hse06_ev": 3.52, "below_conduction_edge_in_hse06_ev": 1.85}], "u_by_charge_in_hse06_ev": {"0": 1.18}, "gained_by_the_glass_itself_in_r2scan_ev": 0.02, "states_in_hse06": [{"charge": "+1", "unpaired_electrons": 0, "lowest_of_the_charges_tried_at_fermi_levels": "below 3.62 eV", "formation_energy_in_r2scan_ev": -2.23, "correction_included_in_hse06_ev": 0.18, "bonds_of_the_added_Ti": "O at 1.82, O at 1.84, O at 1.85, O at 1.86, O at 2.10 Å", "unpaired_electrons_tried_in_either_method": [0], "starts": {"HSE06": 1, "r²SCAN": 8}, "largest_force_ev_per_angstrom": 0.043, "relaxed_positions_of_atoms_that_moved_over_0.15_angstrom": {"Al11": [11.89, 9.25, 9.52], "Al12": [4.41, 10.49, 8.55], "Al13": [4.39, 2.49, 10.58], "Al18": [1.82, 10.34, 10.42], "La21": [5.37, 9.74, 1.64], "La29": [11.66, 9.96, 2.31], "La30": [1.99, 9.14, 6.61], "La38": [1.11, 1.49, 8.46], "O44": [6.44, 11.12, 3.19], "O51": [6.08, 2.88, 10.39], "O53": [12.11, 11.0, 9.55], "O56": [2.65, 10.46, 8.8], "O58": [3.71, 2.96, 0.89], "O62": [1.46, 5.37, 10.36], "O63": [2.76, 2.31, 6.97], "O64": [12.8, 9.54, -0.31], "O68": [3.14, 3.28, 9.68], "O75": [4.03, 0.71, 2.39], "O77": [9.33, 7.27, 0.06], "O78": [3.3, 10.32, 0.15], "O84": [0.67, 7.89, 8.27], "O98": [1.55, 1.19, 0.23], "Ti105": [3.29, 0.92, 0.74]}}, {"charge": "0", "unpaired_electrons": 1, "carriers": "on or beside the defect", "lowest_of_the_charges_tried_at_fermi_levels": "above 3.62 eV and below 4.80 eV", "formation_energy_in_r2scan_ev": 0.86, "bonds_of_the_added_Ti": "O at 1.83, O at 1.95, O at 1.98, O at 2.08, O at 2.12 Å", "atoms_with_most_spin": [{"atom": "Ti105", "spin": 0.85}], "unpaired_electrons_tried_in_either_method": [1], "starts": {"HSE06": 1, "r²SCAN": 10}, "largest_force_ev_per_angstrom": 0.027, "relaxed_positions_of_atoms_that_moved_over_0.15_angstrom": {"Al12": [4.49, 10.8, 8.89], "Al13": [4.49, 2.51, 10.61], "Al18": [1.94, 10.57, 10.3], "O43": [5.26, 9.34, 9.35], "O49": [0.47, 2.76, 2.73], "O53": [12.19, 10.59, 10.0], "O64": [12.15, 8.61, 0.02], "O67": [11.59, 3.17, 9.86], "O75": [3.67, 0.72, 2.65], "O78": [2.98, 10.3, 0.17], "O83": [4.75, 8.92, 3.74], "O95": [4.2, 8.99, 6.66], "O98": [1.59, 1.42, -0.13], "Ti105": [3.2, 1.1, 0.92]}}, {"charge": "−1", "unpaired_electrons": 2, "carriers": "on or beside the defect", "lowest_of_the_charges_tried_at_fermi_levels": "above 4.80 eV", "formation_energy_in_r2scan_ev": 4.84, "correction_included_in_hse06_ev": 0.01, "bonds_of_the_added_Ti": "O at 1.87, O at 2.13, O at 2.13, O at 2.13, O at 2.19 Å", "atoms_with_most_spin": [{"atom": "Ti105", "spin": 1.5}, {"atom": "La21", "spin": 0.14, "from_the_added_atom_angstrom": 3.0, "bonds": "O at 2.35, O at 2.41, O at 2.48, O at 2.58, O at 2.58, O at 2.59 Å"}], "other_minima": [{"uncorrected_energy_over_this_in_hse06_ev": 0.26, "unpaired_electrons": 0}], "unpaired_electrons_tried_in_either_method": [0, 2], "starts": {"HSE06": 2, "r²SCAN": 12}, "largest_force_ev_per_angstrom": 0.042, "relaxed_positions_of_atoms_that_moved_over_0.15_angstrom": {"Al12": [4.49, 10.78, 8.89], "Al13": [4.46, 2.45, 10.65], "Al18": [1.97, 10.6, 10.3], "O43": [5.28, 9.32, 9.35], "O49": [0.49, 2.75, 2.73], "O53": [12.2, 10.59, 10.03], "O56": [2.75, 10.51, 8.7], "O58": [3.8, 3.11, 0.94], "O64": [12.12, 8.57, 0.01], "O67": [11.59, 3.19, 9.84], "O75": [3.47, 0.68, 2.89], "O78": [2.91, 10.24, 0.19], "O81": [4.35, 0.92, 5.36], "O83": [4.75, 8.93, 3.75], "O92": [3.78, 3.11, 3.76], "O95": [4.21, 8.97, 6.64], "O96": [5.64, 2.91, 6.87], "O98": [1.63, 1.5, -0.33], "Ti105": [3.17, 1.07, 1.08]}}]}